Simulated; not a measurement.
{"formula": "FrTaBr6", "space_group": "C2/c", "property": "refractive index and optical absorption", "method": {"name": "r²SCAN+rVV10 by independent particles, moved to HSE06's gap, without excitons, local fields, phonons or spin–orbit coupling", "program": "dft", "known_error": "In our tests on 54 crystals with direct gaps over 1.2 eV, it missed the refractive index measured below the gap by 3% on average, while Abbe numbers were about a quarter too high, and absorption near the edge was often only half the measured."}, "notes": ["The onsets share the error of HSE06's gap. We have no test on such crystals, and in our tests on other compounds of early transition metals HSE06 was usually wider than the measured gap, mostly an edge of absorption, by 0.4 to 1.0 eV.", "Coordinates of k are in the reciprocal axes of the conventional cell.", "The remaining notes are on the crystal's structure and ground state.", "Nearly all the compounds of Fr from which the hull is built are copies of like elements' compounds, so a missing competing phase is likelier than usual.", "The gap of a halide in r²SCAN+rVV10 is typically 25 to 35% too narrow, by our tests.", "With spin–orbit coupling a gap in r²SCAN+rVV10 is usually too narrow, so it needn't be nearer the real one than the gap without."], "caution": "Some of these results are doubtful; see the notes after them.", "values": {"refractive_index_at_long_wavelengths": 2.13, "electronic_permittivity": 4.53, "refractive_index_at_589_nm": 2.29, "refractive_index_at_589_nm_by_polarisation": {"nearly perpendicular to the ab plane": 2.26, "along b": 2.3, "at 8° from a": 2.32}, "birefringence_at_long_wavelengths": 0.028, "birefringence_at_589_nm": 0.052, "abbe_number": 7.3, "onset_of_direct_absorption_at_1_per_μm_eV": 3.08, "onset_above_band_gap_eV": 0.11, "onset_of_direct_absorption_at_10_per_μm_eV": 3.15, "direct_absorption_at_589_nm_per_μm": 0, "efficiency_of_an_ideal_solar_cell_0.5_μm_thick_by_direct_absorption_percent": 3.6}, "structure": {"cell": {"a": 12.762, "b": 6.607, "c": 12.892, "beta": 101.48}, "sites": [["Fr", "4e", 0, 0.1019, 0.25], ["Ta", "4c", 0.25, 0.25, 0], ["Br", "8f", 0.0776, 0.3951, 0.8966], ["Br", "8f", 0.1512, 0.0621, 0.538], ["Br", "8f", 0.2141, 0.4159, 0.1656]], "relaxed_in": "r²SCAN+rVV10", "starting_structure": "a guess, made by putting other elements into another crystal's structure, with its cell estimated from like compounds, by learned potentials and a fit to DFT's volumes"}, "ground_state": {"method": "r²SCAN+rVV10", "program": "dft", "energy_above_hull_meV_per_atom": 0, "magnetic_order": "none"}, "notes_on_the_results": {"notes": ["Every transition is moved up by 0.70 eV, which makes the least direct gap 3.02 eV, as in HSE06. The band gap in HSE06 is 2.98 eV, and without phonons nothing is absorbed between the two.", "The transition across r²SCAN+rVV10's least direct gap, at the zone-boundary point k = (0.5, 0.5, −0.5), is forbidden or nearly so: its Kane energy 2|p|²/m is under 0.01 eV. The first transition at that point whose mean Kane energy is 1 eV or more lies 0.33 eV higher.", "The polarisations' onsets lie close together: their spread, from where one reaches 1 per μm to where all do, is 0.04 eV.", "Up to 10 eV, the mean ε₂, smoothed by 0.1 eV, has peaks of 7.1 at 3.8 eV, 3.8 at 6.5 eV and 4.9 at 8.0 eV.", "Sunlight (AM1.5G) offers 2.0 mA/cm² above the band gap of 2.98 eV, of which a film 500 nm thick on a mirror, with no reflection at its front, absorbs 1.5. With only the radiative loss of a perfect absorber with that gap, a film's efficiency would be 3.6%.", "Spin–orbit coupling, which is left out, narrows the least direct gap by 0.25 eV, and may move the onsets by as much."]}, "run_times": {"this_property": ["HSE06 single point with band energies (16 atoms, 24 k-points, bands at 4 k-points): 17 s on 32 vCPUs (AMD EPYC).", "r²SCAN+rVV10 single point with independent-particle optics, 2 runs (16 atoms, 48 k-points): 31 s (1 k-point for the optics, 42 empty bands) and 5.8 min (102 empty bands, k·p interpolation between the k-points) on 16 vCPUs (Intel Xeon).", "Together these used 1.8 vCPU-hours."]}}